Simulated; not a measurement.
{"formula": "Sr2SnSe5", "space_group": "P2_12_12", "property": "the gap and the moments in a hybrid functional", "method": {"name": "a hybrid functional, starting from the crystal as relaxed in r²SCAN+rVV10", "program": "dft", "settings": {"hybrid": "PBE0"}, "run_in": "PBE0", "as_run": ["The DFT code calculated the crystal as relaxed in r²SCAN+rVV10, with no atom moved, in PBE0, which has 25% exact exchange at every range, with the rest of exchange and correlation from PBE."], "in_general": "Bands and any moments are made self-consistent in the hybrid from the ground state's magnetic order, with atoms held and without spin–orbit coupling. The less a crystal screens, the more exact exchange it needs. In our tests against 125 nonmagnetic solids' measured gaps, HSE06 was mostly nearer where PBE0 gave under 5 eV, which averaged 0.5 too wide. PBE0 was nearer above. Beyond 6.5 eV both fell short. The DFT code gives the levels and the moments, and our own scripts find the band edges among them."}, "notes": ["The DFT code calculated the crystal as relaxed in r²SCAN+rVV10, with no atom moved, in PBE0, which has 25% exact exchange at every range, with the rest of exchange and correlation from PBE."], "values": {"band_gap_by_PBE0_in_eV": 2.39}, "structure": {"cell": {"a": 12.113, "b": 16.569, "c": 8.609}, "sites": [["Sr", "4c", 0.1154, 0.1786, 0.2555], ["Sr", "4c", 0.1185, 0.1793, 0.758], ["Sr", "4c", 0.2461, 0.4305, 0.2426], ["Sr", "4c", 0.2484, 0.4292, 0.74], ["Sn", "4c", 0.0529, 0.6051, 0.5068], ["Sn", "4c", 0.09, 0.672, 0.9859], ["Se", "2a", 0, 0, 0.3462], ["Se", "2a", 0, 0, 0.8393], ["Se", "2b", 0, 0.5, 0.2789], ["Se", "2b", 0, 0.5, 0.727], ["Se", "4c", 0.0574, 0.8904, 0.5117], ["Se", "4c", 0.061, 0.8917, 0.0104], ["Se", "4c", 0.1208, 0.3255, 0.9954], ["Se", "4c", 0.1314, 0.3186, 0.4949], ["Se", "4c", 0.1267, 0.736, 0.7183], ["Se", "4c", 0.1317, 0.7488, 0.2328], ["Se", "4c", 0.2418, 0.0726, 0.5133], ["Se", "4c", 0.2462, 0.5697, 0.9875]], "relaxed_in": "r²SCAN+rVV10", "starting_structure": "a measured one from the Crystallography Open Database"}, "notes_on_the_results": {"notes": ["Band gap (PBE0): 2.39 eV, indirect, from the zone-boundary point k = (0, 0.5, 0) to Γ. At their nearest, the two edges' k-points lie 0.19 Å⁻¹ apart. The least direct gap is 2.45 eV, at Γ. r²SCAN+rVV10's own gap is 1.29 eV, from the zone-boundary point k = (0, 0, 0.5) to Γ, and its least direct gap is 1.36 eV. Here k is in the reciprocal axes of the conventional cell."]}, "run_times": {"this_calculation": ["PBE0 single point with band energies (64 atoms, 4 k-points, bands at 2 k-points): 2.5 min on 32 vCPUs (AMD EPYC)."]}}